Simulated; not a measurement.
{"material": "amorphous SiO₂/largely crystalline HfO₂ with an oxide layer of 75% Dy and 25% Lu", "family": "dipole layers between amorphous silica and largely crystalline hafnia", "design": {"dopant": "Dy", "codopant": "Lu", "share": 25}, "added_cations_1e14_per_cm2": {"Dy": 5.44, "Lu": 1.81}, "method": "Learned potentials made this structure. NEP89 quenched the two films, and PET-MAD relaxed them, and then, with every mass set to 25 u, melted the middle of the stack at 5000 K, held it at 3200 K for 4.5 ps, cooled it to 1400 K in 9 ps and then to 100 K, and relaxed it. r²SCAN in our DFT code at 500 eV (PAW, Γ point, dipole correction) then relaxed it for up to 12 steps, towards 0.12 eV/Å. Atoms tagged 0 stayed where the potentials put them, and those tagged 2 moved as one body. The undoped stacks' and crystalline oxides' values were calculated beforehand in our DFT code, with the same PAW files. A threshold shift is the vacuum step of a blank, which is the same stack with a layer of HfO₂, less this stack's. The learned potential is poor for open 4f shells, so it melted Y in place of Dy, and only the DFT relaxation tells the two apart. There Dy is trivalent, with its 4f electrons held in the core, so their levels are left out of the gap.", "check_against_measurements": "This method missed its check: for six elements, differences between mean shifts were 0.32 V off, where 0.25 was allowed and predicting no change gives 0.44. That supports a large change's direction, and not its size. The other quantities are unchecked. Measured with Dy alone, in other stacks: about −0.25 V from a 1 nm cap, of which an unknown share reached the interface (Van Elshocht et al., Journal of Vacuum Science and Technology B 27, 209, 2009). No measured shift was compared for Lu.", "limits": "There is no silicon channel, gate metal or fixed charge, and the layer was put at the interface by hand. The potentials have no explicit long-range electrostatics. PET-MAD's energies favour large dipoles more than r²SCAN's do, so it probably exaggerates differences between layers. The slab's free faces can set its gap. The melt's height is fixed by an assumed volume for each oxide, which the added thickness mostly repeats.", "note": "This is one small glass. Its step scatters from glass to glass by 0.6 to 1.2 V, depending on the layer, so only the mean of many is a prediction. A state's shares are as our DFT code divides it among the atoms, and another division would give other shares.", "caution": "Some of these results are doubtful; see the notes after them.", "zero_of_the_shifts": "The blank only adds HfO₂ to HfO₂, which should shift nothing, yet its vacuum step lies 0.26 ± 0.05 V from that of the stack with no layer, for an unknown cause. So the zero of these shifts is unsure by about that much, and those from the blank were mostly more negative than the measured ones.", "threshold_shift_of_all_cells_V": {"mean": -0.38, "standard_error": 0.07, "cells": 128, "mean_from_the_stack_with_no_layer": -0.116}, "r2SCAN": {"vacuum_step_hafnia_less_silica_eV": -0.415, "slab_gap_eV": 3.896, "highest_filled_state_shares": {"O": 0.96, "Si": 0.0, "Hf": 0.04, "Dy": 0.0, "Lu": 0.0}, "lowest_empty_state_shares": {"O": 0.57, "Si": 0.04, "Hf": 0.25, "Dy": 0.11, "Lu": 0.03}, "threshold_shift_V": -0.319, "largest_force_left_eV_per_angstrom": 0.089, "dopants": {"Dy": {"effective_coordination_number": 5.28, "oxygen_bond_angstrom": 2.283, "share_of_its_oxygens_on_Si": 0.46, "share_of_its_oxygens_on_Hf": 0.73}, "Lu": {"effective_coordination_number": 4.45, "oxygen_bond_angstrom": 2.163, "share_of_its_oxygens_on_Si": 0.7, "share_of_its_oxygens_on_Hf": 0.4}}, "Si_O_Si_bridges": 38, "oxygens_on_one_Si": 20, "O_O_bonds": 0}, "structure_from_the_learned_potentials": {"cell_angstrom": [10.5, 10.5, 29.0], "elements": "O O Si O O O O O O O Si O O O Si Si O O Si Si O O Si Si O O Si O Si Si O Si Si Si Si Si O Si Si O Si O Si O O O O O Si O O O O O O Si O O O O O O O Si O O Si O O O O O O Hf Hf Hf O O O Hf O O O O O Hf O O O Hf Hf Hf O O O Hf O O O O O Hf O O O O O O O Hf O O O O Hf O Hf O O Hf Hf O O O Hf O O O O O Hf O Hf Hf Hf Hf O Hf O O O Hf O Hf Dy Dy O O O O Lu O O Dy Lu O O O O Dy O O Dy Dy", "tags": "10100010110100101111011010000011100011111111101011110000100000100001011122112221211122111112122221211212212122121111121221112222222111121112222111111111111111111111", "positions_angstrom": [[8.427, 8.751, 9.921], [10.096, 2.97, 5.998], [9.479, 0.995, 11.87], [10.276, 7.886, 8.121], [8.275, 9.634, 7.477], [0.673, 5.413, 7.239], [7.9, 3.536, 10.272], [6.567, 9.819, 5.332], [1.005, 6.293, 9.705], [8.156, 1.523, 12.566], [7.968, 6.648, 6.346], [8.288, 4.929, 13.154], [10.433, 0.871, 7.542], [6.603, 4.826, 8.339], [7.672, 6.192, 12.316], [10.237, 1.318, 5.987], [7.183, 5.972, 10.792], [9.669, 1.629, 10.376], [7.248, 6.613, 18.327], [1.286, 5.029, 10.666], [8.426, 7.992, 5.491], [3.666, 2.385, 11.156], [4.73, 3.45, 11.856], [3.906, 7.888, 7.897], [1.919, 8.281, 11.615], [9.047, 0.356, 5.363], [1.273, 0.52, 8.373], [5.052, 3.951, 6.517], [8.095, 9.594, 5.865], [8.754, 8.41, 8.429], [5.404, 4.162, 10.585], [2.676, 9.196, 10.476], [3.102, 2.724, 9.631], [2.573, 0.771, 5.833], [4.541, 2.48, 6.968], [5.128, 10.182, 5.998], [0.29, 1.36, 12.83], [0.192, 0.922, 14.41], [8.268, 8.897, 11.51], [6.555, 6.666, 13.424], [6.784, 4.647, 9.929], [1.695, 1.472, 14.887], [3.257, 7.892, 16.137], [2.522, 4.234, 9.932], [1.409, 5.438, 12.268], [2.347, 10.496, 7.269], [5.671, 2.518, 12.768], [4.578, 6.407, 7.748], [9.436, 3.186, 9.929], [10.498, 4.036, 10.792], [8.782, 7.434, 12.168], [6.833, 9.408, 11.902], [7.896, 7.128, 7.916], [5.435, 1.147, 6.68], [3.135, 2.264, 6.172], [9.962, 4.317, 6.96], [3.623, 10.229, 11.239], [4.354, 2.448, 8.574], [2.32, 7.533, 7.658], [6.473, 6.124, 5.989], [8.878, 5.3, 6.236], [1.109, 0.936, 5.152], [3.769, 8.448, 9.425], [0.96, 6.769, 8.133], [9.624, 3.639, 8.407], [4.681, 8.892, 6.883], [5.628, 5.337, 7.14], [1.825, 1.905, 9.079], [3.78, 10.468, 5.074], [9.521, 9.866, 11.924], [6.53, 1.584, 16.03], [1.434, 9.909, 9.564], [5.793, 5.735, 21.916], [7.048, 2.233, 23.497], [0.046, 2.168, 19.604], [9.237, 8.767, 16.044], [8.516, 5.737, 22.102], [5.794, 2.234, 21.915], [5.756, 0.484, 23.872], [7.861, 5.901, 15.07], [5.754, 7.49, 23.871], [2.355, 7.05, 15.016], [7.536, 9.243, 15.111], [3.678, 1.66, 17.38], [0.501, 3.986, 23.864], [9.632, 7.485, 22.39], [0.102, 9.869, 14.891], [9.721, 7.517, 20.299], [5.953, 2.667, 18.609], [2.154, 0.727, 16.693], [5.79, 9.826, 15.649], [7.05, 9.232, 23.497], [3.571, 4.216, 18.019], [3.268, 2.236, 22.111], [5.796, 9.23, 21.914], [9.63, 3.985, 22.389], [0.502, 0.485, 23.864], [4.513, 4.118, 20.319], [8.518, 9.234, 22.103], [1.98, 2.346, 19.613], [7.196, 8.015, 19.159], [4.38, 7.488, 22.402], [5.644, 10.007, 17.714], [8.197, 7.483, 23.92], [2.942, 3.985, 23.924], [4.484, 7.642, 20.152], [5.754, 3.988, 23.872], [0.577, 1.548, 17.54], [8.195, 3.985, 23.916], [1.793, 9.234, 23.497], [9.689, 3.914, 20.342], [0.5, 7.485, 23.864], [5.907, 5.692, 18.57], [0.209, 4.441, 17.992], [3.845, 5.901, 19.305], [3.382, 4.347, 15.291], [3.88, 2.354, 19.408], [0.544, 5.729, 21.908], [0.71, 4.104, 15.37], [1.794, 5.733, 23.496], [7.049, 5.735, 23.497], [9.976, 8.156, 17.807], [4.412, 0.504, 20.166], [9.559, 7.085, 14.868], [9.631, 0.486, 22.391], [3.266, 9.238, 22.111], [2.941, 0.486, 23.926], [3.266, 5.737, 22.11], [0.54, 2.233, 21.909], [8.197, 0.484, 23.919], [4.382, 0.486, 22.402], [9.899, 0.38, 20.15], [7.222, 1.094, 17.97], [9.014, 9.192, 19.306], [5.581, 9.382, 19.704], [4.382, 3.988, 22.4], [4.731, 8.012, 15.433], [9.897, 3.171, 16.652], [3.438, 6.885, 17.401], [0.543, 9.23, 21.909], [8.514, 2.234, 22.103], [1.795, 2.235, 23.496], [2.94, 7.485, 23.924], [10.416, 5.729, 19.686], [7.496, 2.745, 14.158], [6.908, 4.133, 19.949], [8.598, 10.192, 17.467], [1.856, 5.986, 19.308], [7.529, 6.972, 16.767], [8.731, 2.442, 18.305], [5.299, 0.31, 12.232], [8.395, 4.156, 15.83], [4.822, 0.136, 14.213], [2.009, 3.641, 13.765], [4.591, 5.95, 14.239], [7.277, 0.008, 19.726], [8.34, 5.593, 18.958], [3.938, 4.538, 12.74], [6.048, 4.756, 15.168], [1.958, 5.224, 16.849], [2.656, 9.324, 16.572], [9.505, 1.801, 15.078], [0.753, 7.429, 13.131], [5.007, 3.39, 16.567]]}, "structure_after_r2SCAN": {"cell_angstrom": [10.5, 10.5, 29.0], "elements": "O O Si O O O O O O O Si O O O Si Si O O Si Si O O Si Si O O Si O Si Si O Si Si Si Si Si O Si Si O Si O Si O O O O O Si O O O O O O Si O O O O O O O Si O O Si O O O O O O Hf Hf Hf O O O Hf O O O O O Hf O O O Hf Hf Hf O O O Hf O O O O O Hf O O O O O O O Hf O O O O Hf O Hf O O Hf Hf O O O Hf O O O O O Hf O Hf Hf Hf Hf O Hf O O O Hf O Hf Dy Dy O O O O Lu O O Dy Lu O O O O Dy O O Dy Dy", "tags": "10100010110100101111011010000011100011111111101011110000100000100001011122112221211122111112122221211212212122121111121221112222222111121112222111111111111111111111", "positions_angstrom": [[8.435, 8.834, 9.894], [10.096, 2.97, 5.998], [9.599, 1.041, 11.79], [10.276, 7.886, 8.121], [8.275, 9.634, 7.477], [0.673, 5.413, 7.239], [7.902, 3.501, 10.259], [6.567, 9.819, 5.332], [0.997, 6.309, 9.7], [8.288, 1.607, 12.473], [7.968, 6.648, 6.346], [8.44, 5.039, 13.043], [10.433, 0.871, 7.542], [6.603, 4.826, 8.339], [7.817, 6.277, 12.188], [10.237, 1.318, 5.987], [7.36, 6.008, 10.669], [9.73, 1.625, 10.272], [7.517, 6.908, 18.135], [1.286, 5.038, 10.637], [8.426, 7.992, 5.491], [3.74, 2.49, 11.168], [4.808, 3.602, 11.799], [3.906, 7.888, 7.897], [2.063, 8.377, 11.611], [9.047, 0.356, 5.363], [1.273, 0.52, 8.373], [5.052, 3.951, 6.517], [8.095, 9.594, 5.865], [8.754, 8.41, 8.429], [5.432, 4.3, 10.51], [2.748, 9.273, 10.438], [3.113, 2.729, 9.637], [2.573, 0.771, 5.833], [4.541, 2.48, 6.968], [5.128, 10.182, 5.998], [0.443, 1.445, 12.667], [0.386, 1.1, 14.264], [8.343, 8.991, 11.487], [6.69, 6.787, 13.252], [6.855, 4.674, 9.9], [1.888, 1.679, 14.713], [3.485, 8.106, 15.945], [2.504, 4.234, 9.894], [1.465, 5.482, 12.209], [2.347, 10.496, 7.269], [5.818, 2.728, 12.684], [4.578, 6.407, 7.748], [9.449, 3.187, 9.92], [10.495, 4.054, 10.791], [8.893, 7.525, 12.073], [6.91, 9.528, 11.874], [7.896, 7.128, 7.916], [5.435, 1.147, 6.68], [3.135, 2.264, 6.172], [9.962, 4.317, 6.96], [3.719, 10.368, 11.075], [4.354, 2.448, 8.574], [2.32, 7.533, 7.658], [6.473, 6.124, 5.989], [8.878, 5.3, 6.236], [1.109, 0.936, 5.152], [3.797, 8.455, 9.412], [0.96, 6.769, 8.133], [9.624, 3.639, 8.407], [4.681, 8.892, 6.883], [5.628, 5.337, 7.14], [1.848, 1.895, 9.088], [3.78, 10.468, 5.074], [9.62, 9.924, 11.877], [6.747, 1.776, 15.802], [1.451, 9.91, 9.555], [6.107, 6.052, 21.665], [7.362, 2.55, 23.246], [0.315, 2.495, 19.39], [9.401, 8.968, 15.875], [8.83, 6.055, 21.852], [6.108, 2.551, 21.664], [6.07, 0.802, 23.621], [8.024, 6.089, 14.941], [6.068, 7.807, 23.621], [2.552, 7.23, 14.868], [7.732, 9.51, 14.9], [3.864, 1.85, 17.185], [0.815, 4.303, 23.613], [9.946, 7.803, 22.14], [0.305, 10.072, 14.791], [10.022, 7.825, 20.071], [6.189, 2.904, 18.345], [2.344, 0.919, 16.52], [5.984, 10.073, 15.446], [7.364, 9.549, 23.246], [3.864, 4.442, 17.822], [3.582, 2.554, 21.861], [6.11, 9.548, 21.663], [9.945, 4.303, 22.138], [0.816, 0.802, 23.614], [4.828, 4.392, 20.084], [8.832, 9.552, 21.853], [2.245, 2.649, 19.36], [7.48, 8.302, 18.973], [4.694, 7.806, 22.151], [5.9, 10.236, 17.496], [8.512, 7.801, 23.67], [3.257, 4.303, 23.673], [4.758, 7.929, 19.912], [6.069, 4.305, 23.622], [0.789, 1.797, 17.343], [8.509, 4.303, 23.665], [2.107, 9.552, 23.246], [9.941, 4.237, 20.108], [0.815, 7.803, 23.614], [6.203, 5.966, 18.393], [0.49, 4.619, 17.827], [4.147, 6.16, 19.104], [3.563, 4.494, 15.132], [4.146, 2.639, 19.207], [0.858, 6.047, 21.657], [0.892, 4.384, 15.193], [2.108, 6.051, 23.245], [7.364, 6.053, 23.246], [10.19, 8.367, 17.612], [4.695, 0.789, 19.94], [9.731, 7.268, 14.718], [9.945, 0.804, 22.14], [3.58, 9.555, 21.861], [3.256, 0.804, 23.676], [3.581, 6.054, 21.859], [0.855, 2.551, 21.659], [8.511, 0.802, 23.668], [4.696, 0.804, 22.152], [10.181, 0.692, 19.91], [7.482, 1.338, 17.744], [9.29, 9.488, 19.11], [5.846, 9.66, 19.485], [4.696, 4.305, 22.149], [4.927, 8.252, 15.186], [10.126, 3.423, 16.464], [3.748, 7.084, 17.174], [0.857, 9.548, 21.659], [8.828, 2.552, 21.852], [2.109, 2.552, 23.245], [3.254, 7.803, 23.674], [10.702, 6.044, 19.447], [7.705, 2.937, 14.004], [7.265, 4.334, 19.633], [8.881, 10.465, 17.256], [2.139, 6.247, 19.025], [7.727, 7.282, 16.562], [8.922, 2.753, 18.136], [5.403, 0.505, 12.082], [8.571, 4.367, 15.703], [4.919, 0.383, 14.063], [2.176, 3.78, 13.641], [4.749, 6.146, 14.104], [7.546, 0.299, 19.495], [8.649, 5.894, 18.688], [4.038, 4.734, 12.627], [6.222, 4.991, 15.053], [2.229, 5.43, 16.697], [2.87, 9.519, 16.408], [9.725, 2.035, 14.903], [0.924, 7.466, 13.112], [5.194, 3.527, 16.335]]}, "notes_on_the_results": {"known_limit": "Where our DFT code holds a lanthanide's 4f shell in the core, it uses pslibrary's PAW files with an added f projector. That projector was set by agreement with VASP, so a repeat in VASP isn't wholly independent. "}, "run_times": ["melt and quench of 2 cells with the learned potential PET-MAD, 64 runs (164 atoms): 1,991 to 6,834 s each on 4 vCPUs (AMD EPYC, Intel Xeon).", "r²SCAN relaxation in our DFT code, 128 runs (164 atoms): 151 to 884 s each on 16 vCPUs (AMD EPYC, Intel Xeon).", "HSE06 single point in our DFT code, 4 runs (164 atoms): 485 to 964 s each on 16 vCPUs (AMD EPYC, Intel Xeon)."]}